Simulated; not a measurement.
{"formula": "Zr6PtSn", "space_group": "Pm-3", "property": "Bader charges", "method": {"name": "r²SCAN, with Bader's analysis of the density", "program": "our DFT code", "known_error": "In our tests on over 100 crystals, our DFT code's and VASP's mean charges of an element differed by 0.01 e in the median, and by about 0.3 e at most, in perchlorates, where our DFT code's match a calculation with all the electrons."}, "notes": ["A Bader charge is not an oxidation state: in a salt it's usually smaller, and in an alloy it also counts how the atoms share the space.", "Our own script averages the atoms' charges, and gives any maximum of the density on a bond between two like atoms of a non-metal or metalloid to those atoms.", "Electrons between the atoms, as in an electride, count as an atom's unless the density has a maximum there.", "The values leave out spin–orbit coupling."], "values": {"mean_charges_e": {"Zr": 0.72, "Pt": -2.62, "Sn": -1.69}, "mean_basin_volumes_Å3": {"Zr": 18.2, "Pt": 30.5, "Sn": 29.4}}, "structure": {"cell": {"a": 5.527}, "sites": [["Zr", "6f", 0.2418, 0, 0.5], ["Pt", "1a", 0, 0, 0], ["Sn", "1b", 0.5, 0.5, 0.5]], "relaxed_in": "r²SCAN", "starting_structure": "a calculated one from the Alexandria database"}, "ground_state": {"method": "r²SCAN", "program": "our DFT code", "energy_above_hull_meV_per_atom": 22, "magnetic_order": "none"}, "run_times": {"this_property": ["Our DFT code, r²SCAN single point with Bader charges (8 atoms, 9×9×9 k-mesh): 17 s on 4 vCPUs (AMD EPYC)."]}}